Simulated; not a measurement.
{"title": "H* + H* → H₂(g), with both atoms from the first of two neighbouring top atoms that aren't dimerised (SiH–H and SiH–H) on H-covered Si(001)-2×1", "sort": "recombinative desorption", "process": "epitaxy on Si from the vapour, or its doping, pretreatment or contamination", "equation": "H* + H* → H₂(g)", "surface": "H-covered Si(001)-2×1: rows of dimers, of which one in eight is opened into two units like those of the dihydride. Each dangling bond bears H. The site is two neighbouring top atoms that aren't dimerised (Si and Si), which each bear H. Each also has an outer H. In this step both atoms leave the first. A later move of H from the second, which would give a monohydride dimer, wasn't sought. In the equation, * marks a group on the surface.", "series": [{"series": "recombinative desorption, as the site changes (reaction: H* + H* → H₂(g); crystal: Si; face: (001)-2×1; cover of the other sites: H)", "what_changes": "the site", "here": "with both atoms from the first of two neighbouring top atoms that aren't dimerised (SiH–H and SiH–H)"}, {"series": "recombinative desorption, as the reaction changes (crystal: Si; face: (001)-2×1; cover of the other sites: H; site: two neighbouring top atoms that aren't dimerised, of which only the first reacts)", "what_changes": "the reaction", "here": "H* + H* → H₂(g), with both atoms from the first of two neighbouring top atoms that aren't dimerised (SiH–H and SiH–H)"}, {"series": "recombinative desorption, as the crystal changes (reaction: H* + H* → H₂(g); face: (001)-2×1; cover of the other sites: H; site: two neighbouring top atoms that aren't dimerised, of which only the first reacts)", "what_changes": "the crystal", "here": "Si, with both atoms from the first of two neighbouring top atoms that aren't dimerised (SiH–H and SiH–H)"}, {"series": "recombinative desorption, as the site's atoms change (reaction: H* + H* → H₂(g); crystal: Si; face: (001)-2×1; cover of the other sites: H; site: two neighbouring top atoms that aren't dimerised, of which only the first reacts)", "what_changes": "the site's atoms", "here": "with both atoms from the first of two neighbouring top atoms that aren't dimerised (SiH–H and SiH–H)"}, {"series": "recombinative desorption, as the strain changes (reaction: H* + H* → H₂(g); crystal: Si; face: (001)-2×1; cover of the other sites: H; with both atoms from the first of two neighbouring top atoms that aren't dimerised (SiH–H and SiH–H))", "what_changes": "the strain", "here": "none"}, {"series": "recombinative desorption, as the top layers change (reaction: H* + H* → H₂(g); crystal: Si; face: (001)-2×1; cover of the other sites: H; site: two neighbouring top atoms that aren't dimerised, of which only the first reacts)", "what_changes": "the top layers", "here": "the crystal's own, with both atoms from the first of two neighbouring top atoms that aren't dimerised (SiH–H and SiH–H)"}], "method": {"slab": "The slab has 7 atomic layers, and was built at the bulk's r²SCAN+rVV10 lattice constants. Its lowest two layers are held, as is the underside's ending of H. The top's reconstruction and cover were chosen, and weren't tested against others. For this record DFT relaxed all but the 64 held atoms of the slab's 162 (Si₁₁₂H₅₀), in a periodic cell of 15.37 by 15.37 Å at 90° (2.36 nm²) that is 25 Å high.", "dft": "Plane-wave PAW DFT in our DFT code, with a cutoff of 510 eV (around which the plane waves fade out), the single k-point (0.25, 0.25), Gaussian smearing of 0.02 eV and a dipole correction. Each gas is one molecule in a box, at the same cutoff. Structures were converged on r²SCAN+rVV10's own forces, to 0.03 eV/Å unless a doubt says otherwise, by our optimiser, in which a learned potential only chooses the next point. Each energy is then a single point with a search for lower electronic states, magnetic ones included. The values in HSE06-D3(BJ), rev-vdW-DF2, RPBE and ωB97M-V are such single points on r²SCAN+rVV10's structures, and not those methods' own minima or saddles. RPBE has no dispersion term, so can put a state that dispersion binds, as it does a large adsorbed molecule, far too high.", "search": "Paths were searched with the potential PET-MAD (PET-MAD-S 1.6, learned from r²SCAN without spin), with D3(BJ) added. From 1 choice of reacting atoms it relaxed 99 poses with the bonds half made, tried to climb from 5 of them to saddles, and drove the bonds from 10 other starts, and found 14 paths, repeats included. 2 of the lowest paths were then tried in DFT. The record gives one that runs downhill from the gas if there is one, and otherwise the lowest, preferring those without side reactions. Each saddle has a negative curvature in DFT, and was followed down on both sides. A lower path, or another reaction altogether, may exist.", "clusters": "A value “on a cluster” is the slab's in ωB97M-V, plus the named method's less ωB97M-V's on H12Si4, which is cut from each structure around the reacting atoms, with H on its 8 cut bonds. A gas is its own cluster. Those runs are our DFT code's, all-electron and scalar-relativistic, with the functionals in x2c-TZVPPall with added diffuse functions, and with no counterpoise correction. CCSD(T) is on restricted Hartree–Fock orbitals, with a frozen core and frozen natural orbitals, in x2c-TZVPPall, and MP2 adds the step to x2c-QZVPPall with diffuse functions, without extrapolating. Whatever the cluster leaves out, such as most of a molecule's binding by dispersion, stays the hybrid's. As a test of the cut, the change from r²SCAN+rVV10 to ωB97M-V in the barrier differs by 0.00 eV between cluster and slab, or 0% of that value.", "zero_point_terms": "They are harmonic, from the vibrations of 6 atoms at and around the reacting bonds, with all the others held. Each is for r²SCAN+rVV10's own states, and needn't suit a method whose value is between others.", "warnings": "The optimiser's points go through the program's interface for dynamics, which can warn of a trajectory's energy whenever the search jumps to an unrelated structure. A real change of electronic state at a given structure shows against its single point, and is then listed as a doubt."}, "known_errors": ["This sort of step missed our check against measurements. Against 6 measured barriers to the desorption of H₂ from Si, Ge and diamond, and of HCl and HBr from Ge, with zero-point terms added and the lowest of our mechanisms for each, r²SCAN+rVV10 was off by 0.33 eV on average (15% of their mean size), and too high in 4. On the same structures the error was 0.34 eV (15%) in HSE06-D3(BJ), 0.43 eV (19%) in rev-vdW-DF2, 0.49 eV (21%) in RPBE. Of 8 differences over 0.3 eV between those cases, r²SCAN+rVV10 had the right sign in 8, and was off by 0.63 eV (39%) on average. Most of the references rest on desorption peaks with an assumed prefactor, and are uncertain by about 15%. The largest misses, on diamond, are each for one mechanism. ", "In 94 random steps of this kind, a second search with two to four times the tries found a path more than 0.1 eV lower, or one with no barrier, in 6, where barriers averaged 1.0 eV. Six slower ones hadn't ended, and neither search can find a mechanism that wasn't among its routes.", "On our structures, mostly of non-metals, VASP's single points repeated 133 of r²SCAN+rVV10's barriers to 0.008 eV on average (1% of their mean size), and 159 reaction energies to 0.012 eV (1%). A finer k-mesh moved such values by under 0.01 eV on average (under 1%), and by 0.17 eV at most.", "Energies are electronic ones, extrapolated to no smearing, with no zero-point, thermal or entropy terms and no spin–orbit coupling. They hold for this slab and coverage, and the slab's size wasn't varied for this case."], "doubts": ["Some of these results are doubtful; see the notes after them."], "reacting_bonds": {"site_and_mechanism": "both atoms leave one Si atom", "bonds_to_form": ["H145–H161"], "bonds_to_break": ["Si11–H145", "Si11–H161"]}, "outcome": "Two saddles were found on the path.", "values": [{"quantity": "barrier", "definition": "The energy of saddle 1 less that of the surface before the step. It's the path's largest rise from a minimum to a later saddle.", "eV": {"r²SCAN+rVV10": 1.96, "CCSD(T) on a cluster": 2.12, "HSE06-D3(BJ)": 1.98, "rev-vdW-DF2": 1.85, "RPBE": 1.89, "ωB97M-V": 2.05}, "agreement": "The slab's 4 methods with dispersion span 0.20 eV, or 10% of r²SCAN+rVV10's value.", "zero_point_term_to_add_eV": {"r²SCAN+rVV10": -0.11}}, {"quantity": "reverse barrier", "definition": "The energy of saddle 1 less that of the path's end. It's the largest such rise on the way back from the path's end.", "eV": {"r²SCAN+rVV10": 0.03, "CCSD(T) on a cluster": 0.0, "HSE06-D3(BJ)": 0.14, "rev-vdW-DF2": 0.13, "RPBE": 0.13, "ωB97M-V": 0.0}, "agreement": "The slab's 4 methods with dispersion span 0.14 eV.", "zero_point_term_to_add_eV": {"r²SCAN+rVV10": -0.02}}, {"quantity": "reaction energy", "definition": "The energy of the products apart less that of the surface before the step. It's negative where the step releases energy. The surface after was relaxed from this path's end, and may not be in its lowest form.", "eV": {"r²SCAN+rVV10": 1.74, "CCSD(T) on a cluster": 1.91, "HSE06-D3(BJ)": 1.75, "rev-vdW-DF2": 1.51, "RPBE": 1.34, "ωB97M-V": 1.89}, "agreement": "The slab's 4 methods with dispersion agree on the sign, and span 0.38 eV, or 22% of r²SCAN+rVV10's value. RPBE, without dispersion, has the same sign as r²SCAN+rVV10.", "zero_point_term_to_add_eV": {"r²SCAN+rVV10": -0.19}}, {"quantity": "reaction energy before anything leaves", "definition": "The energy of the path's end less that of the surface before the step.", "eV": {"r²SCAN+rVV10": 1.92, "CCSD(T) on a cluster": 2.12, "HSE06-D3(BJ)": 1.84, "rev-vdW-DF2": 1.72, "RPBE": 1.76, "ωB97M-V": 2.05}, "agreement": "The slab's 4 methods with dispersion agree on the sign, and span 0.33 eV, or 17% of r²SCAN+rVV10's value. RPBE, without dispersion, has the same sign as r²SCAN+rVV10.", "zero_point_term_to_add_eV": {"r²SCAN+rVV10": -0.09}}, {"quantity": "desorption energy of what leaves", "definition": "The energy of the products apart less that of the path's end. It includes the surface's relaxation afterwards, and no barrier to it was searched for.", "eV": {"r²SCAN+rVV10": -0.18, "CCSD(T) on a cluster": -0.21, "HSE06-D3(BJ)": -0.09, "rev-vdW-DF2": -0.21, "RPBE": -0.42, "ωB97M-V": -0.15}, "agreement": "The slab's 4 methods with dispersion agree on the sign, and span 0.12 eV, or 67% of r²SCAN+rVV10's value. RPBE, without dispersion, has the same sign as r²SCAN+rVV10.", "zero_point_term_to_add_eV": {"r²SCAN+rVV10": -0.1}}], "rate_constants": {"about": "log₁₀ of rates in s⁻¹ over one saddle at one site, by harmonic transition-state theory. Each takes its method's energies, and r²SCAN+rVV10's quantum vibrations of the atoms that the zero-point terms cover, with those under 50 cm⁻¹ raised to that. The spread is that of the methods with dispersion. It isn't the whole error, since tunnelling, other paths, anharmonic motion and the other atoms' entropy are left out. None is given where a barrier is too low for the theory, or from a molecule that the method binds by under 3kT. They haven't been checked against measurements, and aren't rates of growth or etching.", "tables": [{"of": "From the surface before the step over saddle 1.", "rates": [{"celsius": 400, "log10_per_second": {"r²SCAN+rVV10": -0.6, "CCSD(T) on a cluster": -1.8, "HSE06-D3(BJ)": -0.7, "rev-vdW-DF2": 0.2, "RPBE": 0.0, "ωB97M-V": -1.2}, "spread_in_decades": 2.0}, {"celsius": 600, "log10_per_second": {"r²SCAN+rVV10": 2.7, "CCSD(T) on a cluster": 1.8, "HSE06-D3(BJ)": 2.6, "rev-vdW-DF2": 3.3, "RPBE": 3.1, "ωB97M-V": 2.2}, "spread_in_decades": 1.5}, {"celsius": 800, "log10_per_second": {"r²SCAN+rVV10": 4.8, "CCSD(T) on a cluster": 4.0, "HSE06-D3(BJ)": 4.7, "rev-vdW-DF2": 5.3, "RPBE": 5.1, "ωB97M-V": 4.3}, "spread_in_decades": 1.3}, {"celsius": 1000, "log10_per_second": {"r²SCAN+rVV10": 6.2, "CCSD(T) on a cluster": 5.5, "HSE06-D3(BJ)": 6.1, "rev-vdW-DF2": 6.6, "RPBE": 6.4, "ωB97M-V": 5.8}, "spread_in_decades": 1.1}]}]}, "notes": ["HSE06-D3(BJ)'s values are less sure, since the program warned of saddle 2 (dispersion reference change)."], "states": {"about": "All of these are r²SCAN+rVV10's, unless a key names another method. An atom's number is its place in the cell, and a bonded neighbour is any atom within about 1.3 times the sum of the covalent radii, which at a saddle can be a mere contact. Energies count from the surface before the step, with any arriving gas far away. An imaginary wavenumber is from DFT's curvature along a direction that the optimiser's model gave, so its size is a lower limit. Stiff vibrations are the harmonic ones above 1300 cm⁻¹, of the atoms around the reacting bonds alone. Bader's charges are left out where their basins were doubtful, and on a slab with covalent bonds between like atoms, where their signs can mislead. Löwdin's are on another scale, and are too positive by the electrons that their orbitals miss, as their mean shows. A slab's gap and edges are those of the whole thin slab at its k-points, surface states and underside included, so they aren't the material's own. Those points omit Γ, so they can overstate even the slab's gap, and serve only to compare states. Where a molecule has no bound empty level, its LUMO is a state of its box. The dipole is the whole cell's, and is positive where its positive end is on top.", "in_order": [{"state": "the surface before the step", "is": "a minimum", "energy_eV": 0.0, "lengths_Å": {"H145–H161": 2.39, "Si11–H145": 1.49, "Si11–H161": 1.49}, "stiff_vibrations_per_cm": [2162, 2165, 2204], "bonded_neighbours_Å": {"Si11": "H161 1.49, H145 1.49, Si27 2.35, Si23 2.35", "H145": "Si11 1.49", "H161": "Si11 1.49"}, "loewdin_charges_e": {"Si11": 0.27, "H145": -0.07, "H161": -0.06, "mean of all atoms": 0.04}, "gap_eV": {"r²SCAN+rVV10": 1.98, "HSE06-D3(BJ)": 2.44}, "band_edges_from_the_vacuum_eV": {"r²SCAN+rVV10": {"highest_filled": -5.37, "lowest_empty": -3.4}, "HSE06-D3(BJ)": {"highest_filled": -5.63, "lowest_empty": -3.19}}, "dipole_e_Å": 0.21}, {"state": "the path's start", "is": "a minimum", "energy_eV": 0.0, "lengths_Å": {"H145–H161": 2.4, "Si11–H145": 1.49, "Si11–H161": 1.49}}, {"state": "saddle 1", "is": "a saddle", "energy_eV": 1.96, "lengths_Å": {"H145–H161": 1.02, "Si11–H145": 1.67, "Si11–H161": 1.58}, "angles_deg": {"Si11–H145–H161": 67, "Si11–H161–H145": 76}, "imaginary_wavenumber_per_cm": 620, "stiff_vibrations_per_cm": [1674, 1953, 2147], "bonded_neighbours_Å": {"Si11": "H161 1.58, H145 1.67, Si27 2.36, Si23 2.36", "H145": "Si11 1.67", "H161": "Si11 1.58"}, "loewdin_charges_e": {"Si11": -0.01, "H145": 0.1, "H161": 0.09, "mean of all atoms": 0.04}, "gap_eV": {"r²SCAN+rVV10": 1.97, "HSE06-D3(BJ)": 2.43}, "dipole_e_Å": 0.21}, {"state": "intermediate 1", "is": "a minimum", "energy_eV": 1.95, "lengths_Å": {"H145–H161": 0.89, "Si11–H145": 1.75, "Si11–H161": 1.66}}, {"state": "saddle 2", "is": "a saddle", "energy_eV": 1.96, "lengths_Å": {"H145–H161": 0.84, "Si11–H145": 1.86, "Si11–H161": 1.73}, "angles_deg": {"Si11–H145–H161": 68, "Si11–H161–H145": 85}, "imaginary_wavenumber_per_cm": 75, "stiff_vibrations_per_cm": [1955, 2937], "bonded_neighbours_Å": {"Si11": "H161 1.73, H145 1.86, Si27 2.40, Si23 2.40", "H145": "H161 0.84, Si11 1.86", "H161": "H145 0.84, Si11 1.73"}, "loewdin_charges_e": {"Si11": 0.01, "H145": 0.1, "H161": 0.11, "mean of all atoms": 0.04}, "gap_eV": {"r²SCAN+rVV10": 1.94, "HSE06-D3(BJ)": 2.39}, "dipole_e_Å": 0.19}, {"state": "the path's end", "is": "a minimum", "energy_eV": 1.92, "lengths_Å": {"H145–H161": 0.78, "Si11–H145": 2.34, "Si11–H161": 2.01}, "stiff_vibrations_per_cm": [1672, 3784], "bonded_neighbours_Å": {"Si11": "H162 1.82, Si27 2.41, Si23 2.41", "H145": "H161 0.78", "H161": "H145 0.78"}, "loewdin_charges_e": {"Si11": 0.03, "H145": 0.04, "H161": 0.07, "mean of all atoms": 0.04}, "gap_eV": {"r²SCAN+rVV10": 1.85, "HSE06-D3(BJ)": 2.29}, "dipole_e_Å": 0.19, "other_bonds_since_the_reactants": "Si11–H162 formed"}, {"state": "the surface after the step", "is": "a minimum", "stiff_vibrations_per_cm": [1573], "bonded_neighbours_Å": {"Si11": "H162 1.73, Si23 2.39, Si27 2.39"}, "loewdin_charges_e": {"Si11": 0.02, "mean of all atoms": 0.04}, "gap_eV": {"r²SCAN+rVV10": 1.65, "HSE06-D3(BJ)": 2.16}, "band_edges_from_the_vacuum_eV": {"r²SCAN+rVV10": {"highest_filled": -5.23, "lowest_empty": -3.58}, "HSE06-D3(BJ)": {"highest_filled": -5.46, "lowest_empty": -3.3}}, "dipole_e_Å": 0.15, "other_bonds_since_the_reactants": "Si11–H162 formed"}, {"state": "the leaving gas", "is": "a molecule of H₂", "lengths_Å": {"H145–H161": 0.74}, "stiff_vibrations_per_cm": [4432], "bonded_neighbours_Å": {"H145": "H161 0.74", "H161": "H145 0.74"}, "loewdin_charges_e": {"H145": 0.04, "H161": 0.04, "mean of all atoms": 0.04}, "homo_lumo_gap_eV": {"r²SCAN+rVV10": 10.91, "HSE06-D3(BJ)": 11.49}}]}, "structures": {"about": "Positions in Å of the reacting groups and the atoms that hold them, with the vacuum along +z. The slab is periodic in its plane, so two bonded atoms may be printed a cell apart. The minima and saddles are r²SCAN+rVV10's.", "the path's start": "Si11 7.55 7.69 15.10; Si23 7.75 5.76 13.78; Si27 7.75 9.62 13.78; H145 6.17 7.69 15.67; H161 8.49 7.69 16.25; H162 10.70 7.69 16.24", "saddle 1": "Si11 7.92 7.69 15.16; Si23 7.74 5.77 13.78; Si27 7.74 9.60 13.78; H145 6.26 7.69 15.01; H161 6.58 7.69 15.98; H162 10.71 7.69 16.25", "saddle 2": "Si11 7.82 7.69 15.31; Si23 7.75 5.81 13.81; Si27 7.75 9.56 13.81; H145 6.02 7.69 14.83; H161 6.13 7.69 15.66; H162 10.10 7.69 15.80", "the path's end": "Si11 7.97 7.69 15.35; Si23 7.79 5.83 13.82; Si27 7.79 9.54 13.82; H145 5.65 7.68 15.06; H161 6.00 7.69 15.75; H162 9.78 7.69 15.50"}, "notes_on_the_results": {"doubts": ["The products apart lie below the path's end, so the surface or the molecule has rearranged, and the desorption energy is no plain binding energy."]}, "run_times": ["relaxations with the learned potential PET-MAD and D3(BJ) (162 atoms): 34 s on 8 vCPUs (AMD EPYC).", "search for the step's paths with the learned potential PET-MAD and D3(BJ) (162 atoms): 2,350 s on 16 vCPUs (AMD EPYC).", "r²SCAN+rVV10 relaxation in our DFT code, with the learned potential PET-MAD choosing the steps, 2 runs (160 to 162 atoms): 52 to 54 s each on 16 vCPUs (AMD EPYC).", "r²SCAN+rVV10 single point in our DFT code, with a search for lower electronic states, 8 runs (160 to 162 atoms): 77 to 381 s each on 16 vCPUs (AMD EPYC, Intel Xeon).", "r²SCAN+rVV10 search for saddles and their ends in our DFT code, with the learned potential PET-MAD choosing the steps (162 atoms): 1,077 s on 16 vCPUs (AMD EPYC).", "r²SCAN+rVV10 relaxation of a molecule in our DFT code, with the learned potential PET-MAD choosing the steps (2 atoms): 18 s on 8 vCPUs (AMD EPYC).", "r²SCAN+rVV10 single point of a molecule in our DFT code, with a search for lower electronic states (2 atoms): 17 s on 8 vCPUs (AMD EPYC).", "rev-vdW-DF2 single point of a molecule in our DFT code, with a search for lower electronic states (2 atoms): 9 s on 8 vCPUs (AMD EPYC).", "RPBE single point of a molecule in our DFT code, with a search for lower electronic states (2 atoms): 6 s on 8 vCPUs (AMD EPYC).", "HSE06-D3(BJ) single point of a molecule in our DFT code, with a search for lower electronic states (2 atoms): 8 s on 8 vCPUs (AMD EPYC).", "ωB97M-V single point of a molecule in our DFT code, with a search for lower electronic states (2 atoms): 24 s on 8 vCPUs (AMD EPYC).", "rev-vdW-DF2 single point in our DFT code, with a search for lower electronic states (162 atoms): 55 s on 16 vCPUs (AMD EPYC).", "RPBE single point in our DFT code, with a search for lower electronic states (162 atoms): 45 s on 16 vCPUs (AMD EPYC).", "HSE06-D3(BJ) single point in our DFT code, with a search for lower electronic states (162 atoms): 20 s on one H200.", "ωB97M-V single point in our DFT code, with a search for lower electronic states (162 atoms): 61 s on one H100.", "rev-vdW-DF2 single points on 4 structures in our DFT code, with a search for lower electronic states (162 atoms): 257 s on 16 vCPUs (AMD EPYC).", "RPBE single points on 4 structures in our DFT code, with a search for lower electronic states (162 atoms): 173 s on 16 vCPUs (AMD EPYC).", "HSE06-D3(BJ) single points on 4 structures in our DFT code, with a search for lower electronic states (162 atoms): 74 s on one H200.", "ωB97M-V single points on 4 structures in our DFT code, with a search for lower electronic states (162 atoms): 249 s on one H200.", "r²SCAN+rVV10 force constants by finite differences in our DFT code, 5 runs (160 to 162 atoms): 367 to 645 s each on 16 vCPUs (AMD EPYC, Intel Xeon).", "r²SCAN+rVV10 force constants by finite differences in our DFT code (2 atoms): 18 s on 8 vCPUs (AMD EPYC).", "single points of a molecule or a capped cluster in HSE06-D3(BJ), ωB97M-V, r²SCAN+rVV10, in a triple-zeta basis, in our DFT code, 6 runs (2 to 16 atoms): 3 to 6 s each on 8 vCPUs (AMD EPYC).", "CCSD(T) of a molecule or a capped cluster in a triple-zeta basis, with MP2 in a quadruple-zeta one, in our DFT code, 6 runs (2 to 16 atoms): 3 to 72 s each on 8 vCPUs (AMD EPYC)."]}